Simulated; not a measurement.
{"formula": "C14H14CdCl2N2O", "space_group": "P-1", "property": "refractive index and optical absorption", "method": {"name": "r²SCAN+rVV10 by independent particles, moved to HSE06's gap, without excitons, local fields, phonons or spin–orbit coupling", "program": "dft", "known_error": "In our tests on three crystals of molecules or rare-gas atoms the refractive index was 6 to 9% too high, partly because their relaxed cells are denser than the measured ones."}, "notes": ["Local fields, which are strong in a molecule or a molecular ion, would lower the index most along its bonds, and can halve the birefringence, though they hardly changed a carbonate's.", "The onsets rest on HSE06's gap, which is too narrow in such crystals, and leave out excitons, which lower a real edge and so take back much of that error, or reverse it. In our two tests, that gap lay 0.3 and 0.4 eV above the measured edge of absorption.", "The remaining notes are on the crystal's structure and ground state.", "In a crystal of molecules, the gap in r²SCAN+rVV10 was typically 35 to 45% narrower than by G₀W₀ in our tests."], "values": {"refractive_index_at_long_wavelengths": 1.86, "electronic_permittivity": 3.51, "refractive_index_at_589_nm": 1.99, "refractive_index_at_589_nm_by_polarisation": {"at 26° from a": 1.61, "at 45° from c": 1.91, "at 38° from b": 2.46}, "birefringence_at_long_wavelengths": 0.563, "birefringence_at_589_nm": 0.85, "abbe_number": 5.5, "onset_of_direct_absorption_at_1_per_μm_eV": 2.88, "onset_above_band_gap_eV": 0.14, "onset_of_direct_absorption_at_10_per_μm_eV": 2.94, "direct_absorption_at_589_nm_per_μm": 0, "efficiency_of_an_ideal_solar_cell_0.5_μm_thick_by_direct_absorption_percent": 6.6}, "structure": {"cell": {"a": 7.677, "b": 9.196, "c": 10.518, "alpha": 94.27, "beta": 92.35, "gamma": 96.35}, "sites": [["N", "2i", 0.2312, 0.394, 0.1818], ["N", "2i", 0.2524, 0.5509, 0.972], ["H", "2i", 0.0471, 0.2314, 0.4852], ["H", "2i", 0.0859, 0.4097, 0.5654], ["H", "2i", 0.1512, 0.9767, 0.8071], ["H", "2i", 0.1521, 0.8109, 0.9809], ["H", "2i", 0.2373, 0.8694, 0.4709], ["H", "2i", 0.1522, 0.0027, 0.5769], ["H", "2i", 0.2456, 0.1147, 0.3692], ["H", "2i", 0.2645, 0.3035, 0.543], ["H", "2i", 0.3367, 0.3655, 0.8759], ["H", "2i", 0.3434, -0.0027, 0.1712], ["H", "2i", 0.3649, 0.1393, 0.9741], ["H", "2i", 0.3511, 0.6532, 0.5566], ["H", "2i", 0.3564, 0.4876, 0.7287], ["H", "2i", 0.3793, 0.9993, 0.5692], ["Cd", "2i", 0.207, 0.6341, 0.1804], ["C", "2i", 0.1401, 0.33, 0.5017], ["C", "2i", 0.1976, 0.8701, 0.7906], ["C", "2i", 0.1989, 0.7772, 0.8883], ["C", "2i", 0.2177, 0.3198, 0.2851], ["C", "2i", 0.2525, 0.8275, 0.6698], ["C", "2i", 0.2539, 0.9292, 0.565], ["C", "2i", 0.2563, 0.1743, 0.2846], ["C", "2i", 0.2558, 0.6384, 0.8682], ["C", "2i", 0.2827, 0.3304, 0.0725], ["C", "2i", 0.2934, 0.4184, 0.9631], ["C", "2i", 0.3103, 0.109, 0.1724], ["C", "2i", 0.3236, 0.1868, 0.0638], ["C", "2i", 0.3086, 0.6881, 0.6502], ["C", "2i", 0.3111, 0.5944, 0.7473], ["O", "2i", 0.1661, 0.3994, 0.3848], ["Cl", "2i", 0.0235, 0.2177, 0.7746], ["Cl", "2i", 0.4803, 0.7647, 0.2781]], "relaxed_in": "r²SCAN+rVV10", "starting_structure": "a measured one from the Crystallography Open Database"}, "ground_state": {"method": "r²SCAN+rVV10", "program": "dft", "energy_above_hull_meV_per_atom": 198, "magnetic_order": "none"}, "notes_on_the_results": {"notes": ["Every transition is moved up by 0.64 eV, which makes the least direct gap 2.77 eV, as in HSE06. The band gap in HSE06 is 2.73 eV, and without phonons nothing is absorbed between the two.", "The transition across r²SCAN+rVV10's least direct gap, at Γ, is forbidden or nearly so: its Kane energy 2|p|²/m is under 0.01 eV. The first transition at that point whose mean Kane energy is 1 eV or more lies 0.15 eV higher.", "Some polarisation reaches 1 per μm at 2.77 eV, and each has done so by 3.49 eV. But they don't all reach it at once until 3.69 eV.", "Up to 10 eV, the mean ε₂, smoothed by 0.1 eV, has peaks of 5.4 at 3.1 eV, 0.81 at 4.0 eV, 0.62 at 4.5 eV and 2.5 at 6.2 eV.", "The mean indices, the absorption, its onsets and the efficiency are from n and k averaged over the three principal polarisations, whose permittivities are the eigenvalues of the complex tensor. The electronic permittivity is the mean of those eigenvalues in the static limit, and so needn't be the mean index squared.", "Sunlight (AM1.5G) offers 3.7 mA/cm² above the band gap of 2.73 eV, of which a film 500 nm thick on a mirror, with no reflection at its front, absorbs 2.9. With only the radiative loss of a perfect absorber with that gap, a film's efficiency would be 6.6%.", "The remaining notes are on the crystal's structure and ground state.", "Its volume ends 7% smaller than in the measured structure from which it began. The calculation leaves out thermal and zero-point expansion."]}, "run_times": {"this_property": ["HSE06 single point with band energies (68 atoms, 12 k-points, bands at 6 k-points): 49 s on 32 vCPUs (Intel Xeon).", "r²SCAN+rVV10 single point with independent-particle optics (68 atoms, 24 k-points, 12-point k-mesh for the optics, 292 bands, k·p interpolation between the k-points): 3.1 min on 16 vCPUs (Intel Xeon).", "r²SCAN+rVV10 single point with independent-particle optics (68 atoms, 24 k-points, 1 k-point for the optics, 90 empty bands): 49 s on 16 vCPUs (Intel Xeon).", "Together these used 89 vCPU-minutes."]}}